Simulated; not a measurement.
{"subject": "Diffusion of Ni along the coincidence interface of Rh(111) with N-terminated TiN(111)", "series": ["Solutes and the host's own atoms diffusing along the coincidence interface of Rh(111) with N-terminated TiN(111), in which the moving element changes", "Diffusion of Ni along interfaces of Rh (fcc), in which the liner or cap changes"], "method": "Plane-wave PAW r²SCAN, at a cutoff of 510 eV, with no spin–orbit coupling, zero-point energy, tunnelling or entropy. The periodic cell has 187 sites and one defect, 10.7 Å from its images. Its size is fixed, as are the atoms at its second interface, 12.7 Å away through the Rh and 9.0 Å on the other side. The perfect crystal's cell has 108 sites, and meshes that are about as dense. A learned potential proposed the defect's forms and the hops between them, some of several atoms at once, from 4.5 Å into the Rh, where heights are negative, to 1.0 Å beyond the interface. The guest wasn't tried on the sites of the TiN or inside that, where it may lie lower. An optimiser of ours then relaxed on r²SCAN's forces the forms that might be lowest, and the forms and saddles of the lowest routes, aiming at 0.03 eV/Å, on 4 k-points and with a Gaussian smearing of 0.25 eV. It passed by those of the host's hops that the potential, corrected by the case's DFT results, put about 0.3 eV or more under their route's top. Hops in which atoms pass from site to site in a ring round the cell were left out. Each relaxed hop was traced from end to end, in steps that move no atom by more than about 1 Å, so a short one may have no points but its ends and its top. No frequencies were calculated. Each energy is a single point on 25 k-points, with a search for lower electronic states, extrapolated from a smearing of 0.15 eV. There the program solves a few k-points and interpolates to the rest, and the search's trials take a coarser mesh. The other methods are such single points on r²SCAN's deciding structures, on 25 k-points, scaled to their own volume of Rh: PBEsol (480 eV, lengths × 0.9943) and RPBE (480 eV, lengths × 1.0142). Lengths, charges and moments are r²SCAN's. A route is a chain of hops that carries Ni on without end, at least partly along the named direction, and its migration barrier is its highest point over that defect's lowest form. A guest and its vacancy or extra atom travel together, within about half the cell's width, so routes on which they part are left out. Each activation energy counts from the lowest state in its own cell, so where the interface binds the mover it can have a higher one than the crystal and still carry more. An activation energy adds the cost of forming that defect from the lowest state of Ni in the same cell, with the host's atoms taken from or given to the perfect crystal.", "known_errors": "In random cases without a gap, a second search, twice as hard and on another potential, changed the easiest direction's value by 0.03 eV on average (2% of the mean value), and by over 0.1 eV in 4 of 32, and the other direction's by 0.02 eV on average (1% of the mean value), and by over 0.1 eV in 3 of 32. In tests, mostly of metals' grain boundaries, a new search in a cell of about twice the area changed the easiest direction's value by 0.15 eV on average (8% of the mean value), and by over 0.1 eV in 7 of 12, and the other direction's by 0.13 eV on average (6% of the mean value), and by over 0.1 eV in 3 of 11. One ordered boundary or interface at 0 K isn't a real one, which is more disordered and has many routes.", "lab_check": "This sort missed its lab check, of activation energies along wires' interfaces. Differences between liners or caps were off by 0.39 eV, or 128% of their measured size. Real liners and caps are often amorphous, and ours are crystals.", "clean_interface": {"method": "r²SCAN", "surface_cells_of_wire_and_partner": [16, 13], "angle_between_their_shortest_lattice_vectors_deg": 13.9, "wire_strain_percent": 0, "partner_principal_strains_percent": [-0.4, -0.4], "wire_thickness_A": 12.7, "partner_thickness_A": 8.9, "wire_atoms_in_a_full_layer": 16, "wire_atoms_added_at_the_interface": 0, "wires_outer_layers": [{"atoms": 16, "spacing_from_the_partners_first_layer_A": 1.83}], "pairs_across_the_interface": {"Rh-N": {"shortest_A": 1.98, "within_2.56_A": {"pairs_per_nm2": 19.0, "mean_A": 2.12}}, "Rh-Ti": {"shortest_A": 2.86, "within_3.62_A": {"pairs_per_nm2": 33.0, "mean_A": 3.22}}}, "work_of_separation_J_m2": 2.13, "work_of_parting_one_layer_within_the_wire_J_m2": 4.41, "found_by": "learned potentials' searches over translations and the number of the wire's atoms, with the lowest forms relaxed in r²SCAN. The orientation and termination were chosen, and the interface was kept sharp."}, "in_the_perfect_crystal": [{"defect": "Ni on a site", "searched": {"PET-MAD": {"starts": 5, "forms": 1}, "r²SCAN": {"forms": 1}}, "forms": [{"form": "A", "Ni": {"neighbours_A": {"Rh": [2.67, 2.67, 2.67, 2.67, 2.67, 2.67, 2.67, 2.67, 2.67, 2.67, 2.67, 2.67]}, "next_atom_beyond_those_A": 3.79, "Voronoi_volume_A3": 13.4, "from_the_nearest_Rh_site_A": 0.0, "Bader_charge_e": 0.26, "moment_muB": 0.87}, "over_the_lowest_form_eV": {"r²SCAN": 0.0}}], "lowest_form_over_the_lowest_state_of_Ni_here_eV": {"r²SCAN": 0.0, "PBEsol": 0.0, "RPBE": 0.0}}, {"defect": "Ni in place of Rh, with one Rh vacancy", "searched": {"PET-MAD": {"starts": 20, "forms": 4, "paths": 9}, "r²SCAN": {"forms": 4, "paths": 2}}, "forms": [{"form": "A", "Ni": {"neighbours_A": {"Rh": [2.66, 2.66, 2.66, 2.67, 2.67, 2.67, 2.67, 2.67, 2.67, 2.67, 2.69, 2.69]}, "next_atom_beyond_those_A": 3.79, "Voronoi_volume_A3": 13.5, "from_the_nearest_Rh_site_A": 0.0, "Bader_charge_e": 0.25, "moment_muB": 0.81}, "emptiest_Rh_site_before_it_was_emptied": {"neighbours_A": {"Rh": [2.69, 2.69, 2.69, 2.69, 2.69, 2.69, 2.69, 2.69, 2.69, 2.69, 2.69, 2.69]}, "next_atom_beyond_those_A": 3.8, "Voronoi_volume_A3": 13.7}, "nearest_atom_to_that_site_now_A": 2.64, "Ni_to_that_A": 4.65, "over_the_lowest_form_eV": {"r²SCAN": 0.0}}, {"form": "B", "Ni": {"neighbours_A": {"Rh": [2.66, 2.66, 2.66, 2.66, 2.67, 2.67, 2.67, 2.67, 2.67, 2.67, 2.69, 2.69]}, "next_atom_beyond_those_A": 3.79, "Voronoi_volume_A3": 13.5, "from_the_nearest_Rh_site_A": 0.01, "Bader_charge_e": 0.28, "moment_muB": 0.91}, "emptiest_Rh_site_before_it_was_emptied": {"neighbours_A": {"Rh": [2.69, 2.69, 2.69, 2.69, 2.69, 2.69, 2.69, 2.69, 2.69, 2.69, 2.69, 2.69]}, "next_atom_beyond_those_A": 3.8, "Voronoi_volume_A3": 13.7}, "nearest_atom_to_that_site_now_A": 2.64, "Ni_to_that_A": 5.36, "over_the_lowest_form_eV": {"r²SCAN": 0.01}}, {"form": "C", "Ni": {"neighbours_A": {"Rh": [2.63, 2.63, 2.63, 2.63, 2.65, 2.65, 2.68, 2.68, 2.68, 2.68, 2.71]}, "next_atom_beyond_those_A": 3.74, "Voronoi_volume_A3": 14.3, "from_the_nearest_Rh_site_A": 0.03, "Bader_charge_e": 0.25, "moment_muB": 0.79}, "emptiest_Rh_site_before_it_was_emptied": {"neighbours_A": {"Rh": [2.69, 2.69, 2.69, 2.69, 2.69, 2.69, 2.69, 2.69, 2.69, 2.69, 2.69, 2.69]}, "next_atom_beyond_those_A": 3.8, "Voronoi_volume_A3": 13.7}, "nearest_atom_to_that_site_now_A": 2.63, "Ni_to_that_A": 2.65, "over_the_lowest_form_eV": {"r²SCAN": 0.05}}], "lowest_form_over_the_lowest_state_of_Ni_here_eV": {"r²SCAN": 1.8, "PBEsol": 2.03, "RPBE": 1.68}, "main_hops": [{"hop": 1, "between_forms": ["C", "C"], "atoms_that_move_A": [["Ni", 2.62]], "Ni_at_the_top": {"neighbours_A": {"Rh": [2.41, 2.41, 2.41, 2.41, 2.91, 2.91, 2.91, 2.91]}, "next_atom_beyond_those_A": 3.53, "Voronoi_volume_A3": 16.7, "Bader_charge_e": 0.37, "moment_muB": 1.08}, "top_over_its_two_ends_eV": {"r²SCAN": [1.12, 1.12]}, "top_over_the_lowest_form_eV": {"r²SCAN": 1.16}}, {"hop": 2, "between_forms": ["C", "C"], "atoms_that_move_A": [["Rh", 2.58]], "Rh_at_the_top": {"neighbours_A": {"Ni": [2.38], "Rh": [2.44, 2.47, 2.54, 2.78, 2.78, 3.04, 3.04]}, "next_atom_beyond_those_A": 3.4, "Voronoi_volume_A3": 17.1, "Bader_charge_e": 0.05, "moment_muB": 0.38}, "top_over_its_two_ends_eV": {"r²SCAN": [1.59, 1.59]}, "top_over_the_lowest_form_eV": {"r²SCAN": 1.63}}], "lowest_route_in_any_direction": {"hops_in_a_repeat": 4, "repeat_A": 2.69, "highest_hop": 2, "migration_barrier_eV": {"r²SCAN": 1.63, "PBEsol": 1.74, "RPBE": 1.52}}}, {"defect": "Ni as an interstitial, or on a site beside an interstitial Rh atom", "not_calculated": "The learned potential put this defect's forms, and any routes that it found, over 1 eV above another's."}], "at_the_interface": [{"defect": "Ni on a site", "searched": {"PET-MAD": {"starts": 28, "forms": 12}, "r²SCAN": {"forms": 4}}, "forms": [{"form": "A", "Ni": {"height_A": -0.92, "neighbours_A": {"N": [2.1, 2.72, 2.8], "Rh": [2.52, 2.62, 2.66, 2.66, 2.67, 2.68, 2.69, 2.72, 2.72]}, "next_atom_beyond_those_A": 3.09, "Voronoi_volume_A3": 12.6, "from_the_nearest_Rh_site_A": 0.02, "Bader_charge_e": 0.45, "moment_muB": 0.88}, "over_the_lowest_form_eV": {"r²SCAN": 0.0}}, {"form": "B", "Ni": {"height_A": -0.87, "neighbours_A": {"N": [2.04, 2.66, 2.74], "Rh": [2.55, 2.62, 2.63, 2.65, 2.67, 2.7, 2.75, 2.76, 2.83], "Ti": [2.83]}, "next_atom_beyond_those_A": 3.64, "Voronoi_volume_A3": 12.6, "from_the_nearest_Rh_site_A": 0.05, "Bader_charge_e": 0.45, "moment_muB": 0.81}, "over_the_lowest_form_eV": {"r²SCAN": 0.08}}], "lowest_form_over_the_lowest_state_of_Ni_here_eV": {"r²SCAN": 0.0, "PBEsol": 0.0, "RPBE": 0.0}}, {"defect": "Ni in place of Rh, with one Rh vacancy", "searched": {"PET-MAD": {"starts": 292, "forms": 265, "paths": 240}, "r²SCAN": {"forms": 22, "paths": 13, "further_tops_looked_at": 8}}, "forms": [{"form": "A", "Ni": {"height_A": -0.87, "neighbours_A": {"N": [2.06]}, "next_atom_beyond_those_A": 2.56, "Voronoi_volume_A3": 12.6, "from_the_nearest_Rh_site_A": 0.07, "Bader_charge_e": 0.45, "moment_muB": 0.81}, "emptiest_Rh_site_before_it_was_emptied": {"height_A": -0.93, "neighbours_A": {"N": [2.14]}, "next_atom_beyond_those_A": 2.58, "Voronoi_volume_A3": 13.0}, "nearest_atom_to_that_site_now_A": 2.18, "Ni_to_that_A": 4.61, "over_the_lowest_form_eV": {"r²SCAN": 0.0}}, {"form": "B", "Ni": {"height_A": -0.89, "neighbours_A": {"N": [2.23, 2.33], "Rh": [2.52, 2.53, 2.64, 2.68, 2.69, 2.69, 2.7, 2.74, 2.84]}, "next_atom_beyond_those_A": 2.88, "Voronoi_volume_A3": 12.6, "from_the_nearest_Rh_site_A": 0.07, "Bader_charge_e": 0.45, "moment_muB": 0.87}, "emptiest_Rh_site_before_it_was_emptied": {"height_A": -0.93, "neighbours_A": {"N": [2.14]}, "next_atom_beyond_those_A": 2.58, "Voronoi_volume_A3": 13.0}, "nearest_atom_to_that_site_now_A": 2.18, "Ni_to_that_A": 4.69, "over_the_lowest_form_eV": {"r²SCAN": 0.01}}, {"form": "C", "Ni": {"height_A": -0.89, "neighbours_A": {"N": [1.88]}, "next_atom_beyond_those_A": 2.61, "Voronoi_volume_A3": 12.7, "from_the_nearest_Rh_site_A": 0.11, "Bader_charge_e": 0.4, "moment_muB": 0.47}, "emptiest_Rh_site_before_it_was_emptied": {"height_A": -0.93, "neighbours_A": {"N": [2.14]}, "next_atom_beyond_those_A": 2.58, "Voronoi_volume_A3": 13.0}, "nearest_atom_to_that_site_now_A": 2.18, "Ni_to_that_A": 4.86, "over_the_lowest_form_eV": {"r²SCAN": 0.1}}, {"form": "D", "Ni": {"height_A": -0.9, "neighbours_A": {"N": [1.9]}, "next_atom_beyond_those_A": 2.58, "Voronoi_volume_A3": 13.1, "from_the_nearest_Rh_site_A": 0.08, "Bader_charge_e": 0.4, "moment_muB": 0.54}, "emptiest_Rh_site_before_it_was_emptied": {"height_A": -0.91, "neighbours_A": {"N": [2.13, 2.68, 2.76], "Rh": [2.61, 2.64, 2.66, 2.68, 2.68, 2.7, 2.71, 2.75, 2.81], "Ti": [2.86]}, "next_atom_beyond_those_A": 3.67, "Voronoi_volume_A3": 12.9}, "nearest_atom_to_that_site_now_A": 2.17, "Ni_to_that_A": 2.8, "over_the_lowest_form_eV": {"r²SCAN": 0.38}}, {"form": "E", "Ni": {"height_A": -0.92, "neighbours_A": {"N": [2.22, 2.47, 2.69], "Rh": [2.49, 2.6, 2.61, 2.65, 2.67, 2.67, 2.7, 2.73], "Ti": [2.84]}, "next_atom_beyond_those_A": 3.62, "Voronoi_volume_A3": 13.2, "from_the_nearest_Rh_site_A": 0.21, "Bader_charge_e": 0.45, "moment_muB": 0.86}, "emptiest_Rh_site_before_it_was_emptied": {"height_A": -0.94, "neighbours_A": {"N": [2.0]}, "next_atom_beyond_those_A": 2.64, "Voronoi_volume_A3": 13.0}, "nearest_atom_to_that_site_now_A": 1.94, "Ni_to_that_A": 2.91, "over_the_lowest_form_eV": {"r²SCAN": 0.86}}], "lowest_form_over_the_lowest_state_of_Ni_here_eV": {"r²SCAN": 0.45, "PBEsol": 0.7, "RPBE": 0.32}, "main_hops": [{"hop": 1, "between_forms": ["D", "E"], "atoms_that_move_A": [["Ni", 2.96]], "Ni_at_the_top": {"height_A": -0.45, "neighbours_A": {"N": [1.92, 2.03]}, "next_atom_beyond_those_A": 2.41, "Voronoi_volume_A3": 14.2, "Bader_charge_e": 0.61, "moment_muB": 0.74}, "top_over_its_two_ends_eV": {"r²SCAN": [1.18, 0.71]}, "top_over_the_lowest_form_eV": {"r²SCAN": 1.57}}], "lowest_route_along_[-101]": {"hops_in_a_repeat": 30, "repeat_A": {"[-101]": 5.37, "[1-21]": 9.31}, "highest_hop": 1, "migration_barrier_eV": {"r²SCAN": 1.57, "PBEsol": 1.65, "RPBE": 1.5}}, "lowest_route_along_[1-21]": {"hops_in_a_repeat": 30, "repeat_A": {"[-101]": 5.37, "[1-21]": 9.31}, "highest_hop": 1, "migration_barrier_eV": {"r²SCAN": 1.57, "PBEsol": 1.65, "RPBE": 1.5}}}, {"defect": "Ni as an interstitial, or on a site beside an interstitial Rh atom", "not_calculated": "The learned potential put this defect's forms, and any routes that it found, over 1 eV above another's."}], "result": {"in the perfect crystal": {"carried_in_r²SCAN_by": "Ni in place of Rh, with one Rh vacancy", "activation_energy_eV": {"r²SCAN": 3.44, "PBEsol": 3.77, "RPBE": 3.19}}, "along [-101]": {"carried_in_r²SCAN_by": "Ni in place of Rh, with one Rh vacancy", "activation_energy_eV": {"r²SCAN": 2.02, "PBEsol": 2.35, "RPBE": 1.82}}, "along [1-21]": {"carried_in_r²SCAN_by": "Ni in place of Rh, with one Rh vacancy", "activation_energy_eV": {"r²SCAN": 2.02, "PBEsol": 2.35, "RPBE": 1.82}}, "segregation_energy_eV_negative_if_bound": {"r²SCAN": -0.42, "PBEsol": -0.4, "RPBE": -0.37}, "easiest_top_over_the_lowest_state_in_the_perfect_crystal_eV": {"r²SCAN": 1.6, "PBEsol": 1.95, "RPBE": 1.45}, "easiest_direction_less_the_perfect_crystal_eV": {"r²SCAN": -1.42, "PBEsol": -1.42, "RPBE": -1.38}, "agreement": "The methods agree on the sign. In r²SCAN, PBEsol and RPBE the activation energy is lower along the interface. They span 0.04 eV, or 3% of the largest.", "with_the_segregation_energy_counted": {"about": "That difference plus the segregation energy is the change in the activation energy of the flux of Ni, while it's dilute and in equilibrium with the perfect crystal. A strongly bound one soon fills its sites, and then gains less.", "easiest_direction_less_the_perfect_crystal_eV": {"r²SCAN": -1.83, "PBEsol": -1.82, "RPBE": -1.75}, "agreement": "The methods agree on the sign. In r²SCAN, PBEsol and RPBE that flux has a lower activation energy along the interface. They span 0.08 eV, or 4% of the largest."}, "log10_rates": {"about": "The common logarithm of (kT/h) exp(−E/kT), per second, with that activation energy as E. The prefactor is assumed, and entropies and correlation are left out, so it may be off by a few powers of ten.", "at_100_C": {"easiest direction": {"r²SCAN": -14.4, "PBEsol": -18.8, "RPBE": -11.7, "spread": 7.1}, "perfect crystal": {"r²SCAN": -33.6, "PBEsol": -38.0, "RPBE": -30.2, "spread": 7.8}}, "at_400_C": {"easiest direction": {"r²SCAN": -2.0, "PBEsol": -4.4, "RPBE": -0.5, "spread": 3.9}, "perfect crystal": {"r²SCAN": -12.6, "PBEsol": -15.1, "RPBE": -10.7, "spread": 4.4}}}}, "structures": {"of": "Ni in place of Rh, with one Rh vacancy, at the interface, relaxed in r²SCAN", "cell_A": [[10.7495, 0.0, 0.0], [-5.3747, 9.3093, 0.0], [-5.3747, 3.1031, 21.6533]], "interface_at_z_A": 10.83, "symbols": "Ti Ti Ti Ti Ti Ti Ti Ti Ti Ti Ti Ti Ti N N N N N N N N N N N N N Rh Rh Rh Rh Rh Rh Rh Rh Rh Rh Rh Rh Rh Rh Rh Rh N N N N N N N N N N N N N Ti Ti Ti Ti Ti Ti Ti Ti Ti Ti Ti Ti Ti N N N N N N N N N N N N N Ti Ti Ti Ti Ti Ti Ti Ti Ti Ti Ti Ti Ti N N N N N N N N N N N N N Rh Rh Rh Rh Rh Rh Rh Rh Rh Rh Rh Rh Rh Rh Rh Rh Rh Rh Rh Rh Rh Rh Rh Rh Rh Rh Rh Rh Rh Rh Rh Rh Rh Rh Rh Rh Rh Rh Rh Rh Rh Rh Rh Rh Rh Rh Rh Rh Rh Rh Rh Rh Rh Rh Rh Rh Rh Rh Rh Rh Rh Rh Rh Rh Rh Rh Rh Rh Rh Rh Rh Rh Rh Rh Rh Rh Rh Rh Ni", "lowest_form_A": [[-1.63, 6.72, 17.83], [-3.73, 8.83, 17.93], [-4.52, 5.94, 17.79], [-5.84, 10.97, 17.79], [-6.61, 8.07, 17.83], [3.3, 5.22, 17.79], [-2.48, 3.81, 17.78], [-8.7, 10.27, 17.78], [1.26, 7.42, 17.79], [0.38, 4.55, 17.79], [5.37, 3.11, 17.78], [-0.82, 9.6, 17.79], [-2.95, 11.71, 17.83], [-3.28, 7.12, 18.84], [-5.44, 9.3, 18.84], [-6.2, 6.38, 18.72], [-7.46, 11.47, 18.85], [2.49, 8.59, 18.72], [1.65, 5.73, 18.67], [-4.15, 4.29, 18.85], [0.42, 10.74, 18.85], [-0.37, 7.92, 18.72], [-1.25, 5.03, 18.72], [3.7, 3.57, 18.72], [-2.47, 10.08, 18.84], [0.76, 2.89, 18.72], [-5.03, 3.46, 20.6], [-6.44, 5.83, 20.63], [-7.84, 8.12, 20.63], [-9.17, 10.39, 20.6], [-2.36, 3.34, 20.6], [-3.79, 5.76, 20.55], [-5.13, 8.16, 20.62], [-6.36, 10.42, 20.55], [0.4, 3.37, 20.63], [-1.06, 5.63, 20.63], [-2.45, 7.96, 20.62], [-3.61, 10.38, 20.62], [3.08, 3.44, 20.63], [1.65, 5.73, 20.65], [0.23, 7.99, 20.63], [-1.03, 10.32, 20.55], [-2.0, 2.17, 11.68], [-4.11, 4.38, 11.68], [0.41, 10.76, 11.64], [4.57, 6.47, 11.78], [3.71, 3.59, 11.75], [-2.48, 10.05, 11.66], [2.54, 8.59, 11.79], [1.66, 5.74, 11.84], [0.82, 2.88, 11.79], [-5.36, 9.3, 11.62], [-0.39, 7.91, 11.81], [-1.23, 5.09, 11.82], [-3.31, 7.22, 11.71], [-0.83, 3.41, 12.7], [-2.91, 5.56, 12.72], [7.04, 2.68, 12.57], [-4.96, 7.69, 12.74], [4.96, 4.77, 12.65], [4.16, 1.91, 12.69], [-6.98, 9.82, 12.74], [2.93, 6.93, 12.72], [2.07, 4.05, 12.71], [-4.12, 10.52, 12.73], [0.88, 9.1, 12.67], [0.02, 6.26, 12.74], [-2.06, 8.38, 12.73], [-2.48, 3.84, 14.03], [-4.53, 6.0, 14.05], [5.39, 3.12, 14.01], [-6.6, 8.14, 14.06], [3.32, 5.26, 14.07], [2.49, 2.4, 14.05], [2.08, 10.29, 14.02], [1.25, 7.42, 14.08], [0.42, 4.55, 14.08], [-5.78, 10.99, 14.05], [-0.82, 9.58, 14.05], [-1.65, 6.72, 14.08], [-3.72, 8.86, 14.06], [-1.26, 5.04, 15.26], [-3.3, 7.2, 15.29], [-4.13, 4.3, 15.22], [-5.36, 9.31, 15.29], [-6.18, 6.45, 15.26], [3.73, 3.57, 15.25], [-7.45, 11.48, 15.24], [2.51, 8.62, 15.25], [1.66, 5.74, 15.26], [0.81, 2.86, 15.26], [0.44, 10.76, 15.22], [-0.41, 7.92, 15.26], [-2.49, 10.04, 15.28], [-2.9, 5.49, 16.46], [-4.95, 7.65, 16.5], [4.97, 4.78, 16.45], [-7.03, 9.8, 16.46], [2.9, 6.93, 16.43], [2.07, 4.06, 16.43], [-3.72, 2.64, 16.46], [0.83, 9.1, 16.45], [-0.0, 6.22, 16.43], [-0.84, 3.35, 16.45], [-1.23, 11.23, 16.46], [-2.07, 8.37, 16.5], [-4.13, 10.5, 16.5], [-3.74, 8.82, 1.16], [0.28, 1.84, 1.14], [-1.08, 4.2, 1.16], [-2.41, 6.52, 1.14], [-1.04, 8.83, 1.15], [2.96, 1.81, 1.14], [1.6, 4.15, 1.14], [0.29, 6.53, 1.15], [1.67, 8.82, 1.16], [5.67, 1.83, 1.17], [4.31, 4.13, 1.16], [3.01, 6.47, 1.14], [4.35, 8.82, 1.14], [8.35, 1.84, 1.16], [7.0, 4.16, 1.16], [5.66, 6.48, 1.14], [-2.41, 8.04, 3.34], [1.62, 1.05, 3.34], [0.28, 3.38, 3.34], [-1.07, 5.71, 3.36], [0.28, 8.03, 3.35], [4.3, 1.05, 3.35], [2.96, 3.38, 3.34], [1.63, 5.7, 3.35], [2.97, 8.02, 3.35], [7.0, 1.04, 3.36], [5.65, 3.38, 3.36], [4.31, 5.71, 3.33], [-5.09, 8.03, 3.34], [-1.06, 1.04, 3.34], [-2.4, 3.38, 3.35], [-3.75, 5.71, 3.34], [-1.08, 7.25, 5.54], [-2.42, 9.57, 5.54], [1.62, 2.59, 5.54], [0.26, 4.91, 5.54], [1.61, 7.25, 5.54], [0.26, 9.58, 5.54], [4.3, 2.59, 5.55], [2.97, 4.92, 5.54], [4.31, 7.24, 5.54], [2.96, 9.58, 5.55], [6.98, 2.59, 5.55], [5.65, 4.92, 5.55], [-3.76, 7.24, 5.55], [-5.11, 9.57, 5.55], [-1.08, 2.58, 5.53], [-2.42, 4.91, 5.54], [0.25, 6.45, 7.72], [-1.13, 8.78, 7.74], [2.95, 1.83, 7.74], [1.62, 4.14, 7.72], [2.95, 6.47, 7.72], [1.56, 8.79, 7.72], [5.6, 1.83, 7.76], [4.33, 4.16, 7.76], [5.66, 6.47, 7.76], [4.29, 8.78, 7.76], [8.32, 1.76, 7.75], [-3.77, 4.1, 7.78], [-2.43, 6.42, 7.74], [-3.78, 8.78, 7.73], [0.28, 1.78, 7.74], [-1.07, 4.1, 7.72], [1.61, 5.69, 9.87], [0.14, 7.97, 9.89], [-1.13, 10.38, 9.94], [3.04, 3.42, 9.87], [4.32, 5.84, 9.9], [2.84, 8.05, 9.89], [1.47, 10.36, 9.9], [-3.8, 5.48, 9.97], [-6.5, 10.29, 9.99], [-2.42, 3.24, 9.91], [-1.1, 5.58, 9.89], [-2.55, 7.88, 9.92], [-3.73, 10.3, 9.93], [0.34, 3.3, 9.9], [-5.16, 8.11, 9.96]], "top_of_the_easiest_route_A": [[-1.63, 6.72, 17.83], [-3.73, 8.83, 17.93], [-4.52, 5.94, 17.79], [-5.84, 10.97, 17.79], [-6.61, 8.07, 17.83], [3.3, 5.22, 17.79], [-2.48, 3.81, 17.78], [-8.7, 10.27, 17.78], [1.26, 7.42, 17.79], [0.38, 4.55, 17.79], [5.37, 3.11, 17.78], [-0.82, 9.6, 17.79], [-2.95, 11.71, 17.83], [-3.28, 7.12, 18.84], [-5.44, 9.3, 18.84], [-6.2, 6.38, 18.72], [-7.46, 11.47, 18.85], [2.49, 8.59, 18.72], [1.65, 5.73, 18.67], [-4.15, 4.29, 18.85], [0.42, 10.74, 18.85], [-0.37, 7.92, 18.72], [-1.25, 5.03, 18.72], [3.7, 3.57, 18.72], [-2.47, 10.08, 18.84], [0.76, 2.89, 18.72], [-5.03, 3.46, 20.6], [-6.44, 5.83, 20.63], [-7.84, 8.12, 20.63], [-9.17, 10.39, 20.6], [-2.36, 3.34, 20.6], [-3.79, 5.76, 20.55], [-5.13, 8.16, 20.62], [-6.36, 10.42, 20.55], [0.4, 3.37, 20.63], [-1.06, 5.63, 20.63], [-2.45, 7.96, 20.62], [-3.61, 10.38, 20.62], [3.08, 3.44, 20.63], [1.65, 5.73, 20.65], [0.23, 7.99, 20.63], [-1.03, 10.32, 20.55], [-1.95, 2.17, 11.67], [-4.01, 4.36, 11.71], [0.55, 10.74, 11.76], [4.59, 6.46, 11.78], [3.81, 3.58, 11.69], [-2.42, 10.1, 11.63], [2.57, 8.58, 11.8], [1.71, 5.72, 11.82], [0.9, 2.87, 11.67], [-5.32, 9.33, 11.65], [-0.34, 7.91, 11.82], [-1.17, 5.07, 11.81], [-3.25, 7.23, 11.72], [-0.73, 3.38, 12.7], [-2.84, 5.58, 12.72], [7.15, 2.68, 12.67], [-4.93, 7.69, 12.73], [5.04, 4.78, 12.65], [4.26, 1.9, 12.68], [-6.94, 9.8, 12.74], [2.96, 6.91, 12.72], [2.18, 4.04, 12.66], [-4.09, 10.49, 12.74], [0.94, 9.08, 12.7], [0.07, 6.24, 12.72], [-2.02, 8.41, 12.7], [-2.42, 3.83, 14.03], [-4.5, 5.99, 14.05], [5.44, 3.12, 14.02], [-6.56, 8.13, 14.06], [3.36, 5.25, 14.06], [2.53, 2.4, 14.03], [2.12, 10.28, 14.05], [1.28, 7.41, 14.09], [0.47, 4.54, 14.06], [-5.73, 10.99, 14.04], [-0.79, 9.58, 14.05], [-1.61, 6.72, 14.07], [-3.68, 8.86, 14.05], [-1.24, 5.03, 15.25], [-3.28, 7.2, 15.28], [-4.1, 4.29, 15.24], [-5.33, 9.31, 15.29], [-6.15, 6.44, 15.25], [3.76, 3.56, 15.23], [-7.4, 11.47, 15.25], [2.54, 8.61, 15.26], [1.68, 5.72, 15.25], [0.85, 2.86, 15.25], [0.47, 10.76, 15.24], [-0.38, 7.91, 15.26], [-2.46, 10.05, 15.27], [-2.88, 5.5, 16.46], [-4.93, 7.65, 16.5], [4.99, 4.78, 16.45], [-7.01, 9.8, 16.47], [2.92, 6.92, 16.43], [2.09, 4.06, 16.43], [-3.7, 2.64, 16.46], [0.85, 9.09, 16.45], [0.02, 6.22, 16.43], [-0.81, 3.35, 16.45], [-1.21, 11.23, 16.46], [-2.05, 8.37, 16.49], [-4.11, 10.5, 16.49], [-3.77, 8.82, 1.16], [0.24, 1.84, 1.14], [-1.11, 4.19, 1.16], [-2.45, 6.52, 1.15], [-1.07, 8.83, 1.14], [2.93, 1.82, 1.14], [1.56, 4.15, 1.14], [0.25, 6.53, 1.14], [1.64, 8.82, 1.16], [5.64, 1.84, 1.16], [4.27, 4.13, 1.16], [2.98, 6.47, 1.14], [4.32, 8.82, 1.14], [8.32, 1.84, 1.16], [6.97, 4.16, 1.17], [5.63, 6.47, 1.14], [-2.46, 8.04, 3.34], [1.57, 1.05, 3.34], [0.23, 3.38, 3.33], [-1.12, 5.7, 3.36], [0.22, 8.03, 3.34], [4.25, 1.06, 3.33], [2.9, 3.38, 3.35], [1.56, 5.71, 3.34], [2.91, 8.03, 3.35], [6.94, 1.05, 3.35], [5.59, 3.38, 3.36], [4.24, 5.71, 3.33], [-5.15, 8.04, 3.33], [-1.12, 1.04, 3.34], [-2.46, 3.37, 3.36], [-3.82, 5.71, 3.36], [-1.16, 7.25, 5.53], [-2.5, 9.58, 5.54], [1.54, 2.58, 5.55], [0.19, 4.91, 5.54], [1.53, 7.25, 5.53], [0.18, 9.59, 5.53], [4.21, 2.6, 5.55], [2.88, 4.92, 5.54], [4.23, 7.25, 5.54], [2.88, 9.58, 5.55], [6.9, 2.6, 5.56], [5.56, 4.92, 5.55], [-3.84, 7.25, 5.55], [-5.18, 9.58, 5.55], [-1.15, 2.59, 5.54], [-2.52, 4.92, 5.54], [0.16, 6.45, 7.71], [-1.22, 8.76, 7.7], [2.8, 1.83, 7.82], [1.51, 4.13, 7.74], [2.84, 6.48, 7.71], [1.47, 8.8, 7.71], [5.46, 1.83, 7.75], [4.14, 4.17, 7.76], [5.56, 6.5, 7.76], [4.2, 8.81, 7.74], [8.2, 1.78, 7.76], [-3.91, 4.11, 7.78], [-2.53, 6.43, 7.73], [-3.86, 8.82, 7.75], [0.17, 1.8, 7.74], [-1.2, 4.11, 7.71], [1.54, 5.68, 9.85], [0.08, 7.95, 9.88], [-1.28, 10.19, 9.86], [4.2, 5.87, 9.9], [2.76, 8.09, 9.88], [1.31, 10.37, 9.91], [5.03, 3.36, 10.02], [-3.91, 5.53, 9.98], [-5.2, 8.16, 9.9], [-6.63, 10.36, 9.99], [-2.61, 3.25, 9.92], [-1.2, 5.6, 9.88], [-2.61, 7.89, 9.91], [0.09, 3.37, 9.84], [2.1, 2.13, 10.37]]}, "run_times": ["search for forms and paths on the learned potential PET-MAD, 13 runs (107 to 187 atoms): 2 to 816 s each on 8 vCPUs (AMD EPYC, Intel Xeon).", "search for forms and paths on the learned potential PET-MAD, 2 runs (186 to 188 atoms): 2,537 to 9,760 s each on 16 vCPUs (AMD EPYC, Intel Xeon).", "force constants on the learned potential PET-MAD, from which DFT's optimiser starts, 18 runs (186 to 187 atoms): 63 to 375 s each on 8 vCPUs (AMD EPYC, Intel Xeon).", "r²SCAN relaxations of forms, paths and saddles in the DFT code, 19 runs (186 to 187 atoms): 39 to 248 s each on one H100.", "r²SCAN single point, with a search for lower electronic states, in the DFT code, 15 runs (107 to 187 atoms): 36 to 75 s each on one H100.", "PBEsol stresses of the perfect crystal, for its lattice, in the DFT code (1 atoms): 6 s on 16 vCPUs (AMD EPYC).", "PBEsol single point, with a search for lower electronic states, in the DFT code, 8 runs (107 to 187 atoms): 22 to 48 s each on one H100.", "RPBE stresses of the perfect crystal, for its lattice, in the DFT code (1 atoms): 5 s on 16 vCPUs (AMD EPYC).", "RPBE single point, with a search for lower electronic states, in the DFT code, 8 runs (107 to 187 atoms): 24 to 65 s each on one H100.", "r²SCAN single point, with a search for lower electronic states, in the DFT code (187 atoms): 118 s on one H200.", "PBEsol single point, with a search for lower electronic states, in the DFT code, 2 runs (108 to 187 atoms): 21 to 64 s each on one H200.", "RPBE single point, with a search for lower electronic states, in the DFT code, 2 runs (108 to 187 atoms): 22 to 79 s each on one H200.", "r²SCAN relaxations of forms, paths and saddles in the DFT code, 6 runs (107 to 108 atoms): 607 to 1,227 s each on 16 vCPUs (AMD EPYC 9755, Intel Xeon, Intel Xeon Platinum 8124M)."]}